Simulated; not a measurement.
{"formula": "Sr3Ru2O7", "space_group": "I4/mmm", "property": "band gap", "method": {"name": "HSE06, without phonons or spin–orbit coupling", "program": "dft"}, "notes": ["HSE06 exaggerates a metal's splitting of the spins, and can make a half-metal of one that really has no such gap, or no moments.", "The calculation keeps the crystal's symmetry, so it could miss a gap that needs orbitals or charges to order, or atoms to pair.", "Spin–orbit coupling, which is left out, can open a gap in a partly filled 4d or 5d shell.", "The remaining notes are on the crystal's structure and ground state.", "A real form can lie above another if it is made at high pressure or temperature. DFT can also misrank two forms, as r²SCAN puts rutile above anatase, and hcp Co above bcc.", "Without a U, r²SCAN can turn an insulating oxide or halide with moments into a metal.", "r²SCAN can give a metal moments that are too large, or that the real one lacks, and can choose the wrong order."], "caution": "Some of these results are doubtful; see the notes after them.", "structure": {"cell": {"a": 3.942, "c": 20.277}, "sites": [["Sr", "2a", 0, 0, 0], ["Sr", "4e", 0, 0, 0.1837], ["Ru", "4e", 0, 0, 0.4024], ["O", "2b", 0, 0, 0.5], ["O", "4e", 0, 0, 0.3043], ["O", "8g", 0, 0.5, 0.0964]], "relaxed_in": "r²SCAN", "starting_structure": "a calculated one from the Materials Project"}, "values": {"band_gap_eV": 0.0, "gap_of_one_spin_eV": 1.46}, "ground_state": {"method": "r²SCAN", "program": "dft", "energy_above_hull_meV_per_atom": 6, "band_gap_eV": 0.0, "magnetic_order": "ferromagnetic", "kind_of_order_is_decided_in_this_method": false}, "notes_on_the_results": {"notes": ["It is a half-metal in HSE06: the majority spin has a gap of 1.46 eV, with the Fermi level about 1.3 eV above the gap's lower edge.", "In r²SCAN it isn't a half-metal.", "The remaining notes are on the crystal's structure and ground state.", "The crystal lies 6 meV per atom above another structure of this formula, one from the Materials Project in space group Ccce.", "The magnetic order is undecided, since the lowest states are too close to rank with confidence.", "The ground state leaves out spin–orbit coupling, which is strong on Ru, and can change or remove the moments, and with them the order and any gap."], "on_the_method": {"known_error": "In our tests HSE06 and r²SCAN disagreed on which magnets are half-metals, as on Co₂MnSi and Co₂FeSi, and we have no test of one spin's gap against measurement."}}, "run_times": {"this_property": ["HSE06 single point with band energies, 2 runs (12 atoms, 147 k-points, bands at 6 k-points, spin-polarised): 2.3 to 2.7 min each on 16 vCPUs (AMD EPYC).", "PBEsol+U single point, 4 runs (12 atoms, 25 k-points, spin-polarised): 8 to 12 s each on 4 vCPUs (Intel Xeon), summing to 38 s.", "PBEsol+U search for the lowest filling of the orbitals (12 atoms, 25 k-points, spin-polarised, light settings): 2.7 min on 4 vCPUs (Intel Xeon).", "Together these used 94 vCPU-minutes."]}}